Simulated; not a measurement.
{"formula": "Sc3As2Se", "space_group": "Immm", "property": "phonon-limited electrical resistivity", "method": {"name": "Harmonic phonons and their coupling to the electrons by linear response in r²SCAN, without spin–orbit coupling, and then the Boltzmann equation, whose result our own script scales to the converged plasma energy", "program": "dft", "known_error": "In our tests it gave 0.35 to 1.6 times the measured resistivities of 37 compounds, and typically 0.85 times."}, "notes": ["The mesh of phonons stands for a supercell 12 Å wide. The electrons' smearing of 0.4 eV, with which the phonons were calculated, can hide a weak charge-density wave. For the sums over the Fermi surface, the phonons and their coupling were interpolated onto a much denser mesh.", "The resistivity that is given without an axis is the inverse of the conductivity's mean over directions, the mean free path is a mean too, and the plasma energy a root mean square.", "In our tests on 20 superconductors, λ in r²SCAN was typically 1.5 times the value inferred from experiment."], "caution": "Some of these results are doubtful; see the notes after them.", "values": {"resistivity_300K_microohm_cm": 17, "resistivity_by_axis_300K_microohm_cm": {"a": 17, "b": 16, "c": 17}, "resistivity_rise_300K_percent_per_K": 0.38, "resistivity_77K_microohm_cm": 1.8, "resistivity_of_8nm_wire_along_best_of_three_axes_300K_microohm_cm": 29, "current_weighted_mean_free_path_300K_nm": 12, "drude_lifetime_300K_fs": 17, "electronic_thermal_conductivity_by_wiedemann_franz_300K_W_per_m_K": 44, "plasma_energy_eV": 4.1, "plasma_energy_by_axis_eV": {"a": 4.1, "b": 4.3, "c": 4.0}, "root_mean_square_fermi_speed_1e6_m_per_s": 0.66, "states_of_both_spins_at_fermi_level_per_eV_per_atom": 0.3, "electron_phonon_coupling_lambda": 0.21, "transport_electron_phonon_coupling": 0.26, "phonon_energy_below_which_half_of_the_transport_coupling_lies_meV": 25, "phonon_energy_below_which_half_of_the_resistivity_at_77K_lies_meV": 23}, "structure": {"cell": {"a": 3.864, "b": 5.468, "c": 11.618}, "sites": [["Sc", "2a", 0, 0, 0], ["Sc", "4i", 0, 0, 0.3261], ["As", "4j", 0.5, 0, 0.165], ["Se", "2d", 0.5, 0, 0.5]], "relaxed_in": "r²SCAN", "starting_structure": "a calculated one from the Open Quantum Materials Database"}, "ground_state": {"method": "r²SCAN", "program": "dft", "energy_above_hull_meV_per_atom": 0, "magnetic_order": "none"}, "notes_on_the_results": {"notes": ["In μΩ cm, the resistivity is 1207 times the transport coupling, λ_tr, over the square of the plasma energy in eV, times 0.93 for how fully 300 K excites the phonons, and times 0.98 for the rest: the current favours the states that scatter least, and the bands change within kT of the Fermi level. The rise with temperature and the value at 77 K are by Ziman's formula, which at 77 K lay 10 to 80% above the full Boltzmann equation in our tests.", "The wire is a square one along b, the best of three directions at right angles, whose walls scatter every electron diffusely. Wires in other directions may differ: in our two tests on cubic metals, they gave up to 7% more in NiAl, and about twice as much in ReO₃.", "The mean free path isn't scaled to the converged plasma energy, and its convergence with the mesh for the Fermi surface wasn't checked. With an eighth of the points on the mesh for the Fermi surface, the resistivity comes out 2% lower, and changes by up to 3% along single directions, and the wire's differs by 1%. The full mesh's density of states is within 3% of the converged one. The phonons' own mesh wasn't refined. The phonons were calculated directly at none of the wavevectors that would double the primitive cell, so an instability there could be missed."]}, "run_times": {"this_property": ["r²SCAN single point, 2 runs (6 atoms): 7 s (72 k-points) and 13 s (960 k-points) on 4 vCPUs (Intel Xeon).", "r²SCAN relaxation (6 atoms, 320 k-points, 2 steps): 5 s on 4 vCPUs (AMD EPYC 9R45).", "r²SCAN DFPT electron–phonon coupling with its ground state, Boltzmann resistivity and Eliashberg equations (6 atoms, 243 k-points, 9-point q-mesh, 4,608-point fine k- and q-mesh): 26 min on 60 vCPUs (AMD EPYC).", "Together these used 26 vCPU-hours."]}}